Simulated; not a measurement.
{"formula": "C16H18ClN3O", "space_group": "P-1", "property": "effective masses", "method": {"name": "r²SCAN+rVV10 without spin–orbit coupling or phonons, as the bare bands' conductivity masses, averaged over each edge's carriers at 300 K", "program": "The DFT code and BoltzTraP2 26.3.1"}, "notes": ["A carrier's mass is the harmonic mean over directions.", "The distance to the next band is the least at one k-point, among the states within 0.1 eV of the edge.", "Values are capped at 50 mₑ. A heavier mass is only rough, and the interpolation's noise can make it far too light.", "Coordinates of k are in the reciprocal axes of the conventional cell.", "The remaining notes are on the crystal's structure and ground state.", "In a crystal of molecules, the gap in r²SCAN+rVV10 was typically 35 to 45% narrower than by G₀W₀ in our tests."], "caution": "The crystal's structure or ground state is in some doubt; see the notes after the results.", "values": {"electron_mass_mₑ": 5.4, "electron_masses_by_direction_mₑ": {"at 2° from a": 2.0, "at 7° from b": 22, "at 6° from the normal to the ab plane": "over 50"}, "electron_density_of_states_mass_mₑ": 5.5, "effective_density_of_conduction_states_at_300_K_per_cm3": 3.2e+20, "conduction_bottom_at": "zone-boundary point k = (0.5, 0.5, −0.5)", "distance_to_the_next_conduction_band_eV": 0.04, "hole_mass_mₑ": 4.2, "hole_masses_by_direction_mₑ": {"at 2° from a": 1.6, "at 2° from b": 15, "normal to the ab plane": "over 50"}, "hole_density_of_states_mass_mₑ": 5.2, "effective_density_of_valence_states_at_300_K_per_cm3": 3e+20, "valence_top_at": "zone-boundary point k = (0.5, 0.5, −0.5)", "distance_to_the_next_valence_band_eV": 0.01}, "structure": {"cell": {"a": 5.016, "b": 9.688, "c": 14.911, "alpha": 103.01, "beta": 92.42, "gamma": 90.19}, "sites": [["C", "2i", -0.0468, 0.2695, 0.5006], ["C", "2i", -0.0201, 0.3381, 0.419], ["C", "2i", 0.082, 0.7651, 0.6738], ["C", "2i", 0.1879, 0.1896, 0.7958], ["C", "2i", 0.2038, 0.6331, 0.9281], ["C", "2i", 0.293, 0.2745, 0.7425], ["C", "2i", 0.3263, 0.7924, 0.5006], ["C", "2i", 0.3063, 0.1989, 0.8834], ["C", "2i", 0.3316, 0.85, 0.6743], ["C", "2i", 0.3821, 0.9042, 0.5898], ["C", "2i", 0.3459, 0.1342, 0.1112], ["C", "2i", 0.3671, 0.6254, 0.1377], ["C", "2i", 0.4082, 0.1801, 0.0274], ["C", "2i", 0.4096, 0.7215, 0.9903], ["C", "2i", 0.5116, 0.3652, 0.7766], ["C", "2i", 0.4722, 0.71, 0.0825], ["H", "2i", 0.0166, 0.1205, 0.7716], ["H", "2i", -0.0048, 0.3478, 0.5648], ["H", "2i", 0.0063, 0.6803, 0.9357], ["H", "2i", 0.0921, 0.706, 0.7282], ["H", "2i", 0.0837, 0.161, 0.3094], ["H", "2i", 0.0914, 0.0593, 0.9446], ["H", "2i", 0.1582, 0.5731, 0.5737], ["H", "2i", 0.0999, 0.1849, 0.4976], ["H", "2i", 0.1919, 0.5291, 0.9449], ["H", "2i", 0.2054, 0.2738, 0.6749], ["H", "2i", 0.1807, 0.3826, 0.4189], ["H", "2i", 0.2479, 0.994, 0.5898], ["H", "2i", 0.2515, 0.6151, 0.8558], ["H", "2i", 0.2012, 0.5532, 0.1138], ["H", "2i", 0.3516, 0.8384, 0.4409], ["H", "2i", 0.2659, 0.8329, 0.8387], ["H", "2i", 0.4713, 0.7069, 0.4954], ["H", "2i", 0.5854, 0.9471, 0.5958], ["O", "2i", 0.1206, 0.0869, 0.1205], ["N", "2i", 0.2384, 0.1341, 0.9512], ["N", "2i", 0.4569, 0.8487, 0.8221], ["N", "2i", 0.5053, 0.8873, 0.7414], ["Cl", "2i", 0.3744, 0.5233, 0.2914]], "relaxed_in": "r²SCAN+rVV10", "starting_structure": "a measured one from the Crystallography Open Database"}, "ground_state": {"method": "r²SCAN+rVV10", "program": "dft", "energy_above_hull_meV_per_atom": 198, "magnetic_order": "none"}, "notes_on_the_results": {"notes": ["Electrons, whose edge lies at the zone-boundary point k = (0.5, 0.5, −0.5): 2.01 mₑ at 2° from a, 22.3 at 7° from b and 82 at 6° from the normal to the ab plane, with a harmonic mean of 5.41. Their density-of-states mass, with all bands and valleys, is 5.51 mₑ. At the edge's own wavevector, the next band lies 0.14 eV higher. Among the states within 0.1 eV of the edge, that vertical distance falls to about 0.04 eV.", "Holes, whose edge lies at the zone-boundary point k = (0.5, 0.5, −0.5): 1.55 mₑ at 2° from a, 15.3 at 2° from b and 1400 normal to the ab plane, with a harmonic mean of 4.23. Their density-of-states mass, with all bands and valleys, is 5.22 mₑ. At the edge's own wavevector, the next band lies 0.08 eV lower. Among the states within 0.1 eV of the edge, that vertical distance falls to about 0.01 eV.", "The remaining notes are on the crystal's structure and ground state.", "The crystal's relaxation moved far from the starting structure.", "Its volume ends 8% smaller than in the measured structure from which it began. The calculation leaves out thermal and zero-point expansion."], "on_the_method": {"known_error": "We have no test on crystals of molecules or on bands as narrow as its electrons' and holes', whose masses depend strongly on the functional, and whose real carriers often hop as small polarons."}}, "run_times": {"this_property": ["r²SCAN+rVV10 single point with band energies, 5 runs (78 atoms, 20 k-points): from 27 s (bands at 171 k-points) to 55 s (bands at 320 k-points) on 16 vCPUs, summing to 3.2 min.", "BoltzTraP2, band interpolation and Boltzmann transport (78 atoms, 4 bands, 201 irreducible k-points): 3 s on 4 vCPUs (AMD EPYC).", "Together these used 51 vCPU-minutes."]}}